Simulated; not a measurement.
{"molecule": "S(NH2)2", "what": "The cross section and rate for the ionisation of diamidosulfur by electrons, with its polarisability, in the gas", "formula": "H4N2S", "ligands": {"NH2": "amido"}, "about": "Each species is calculated as one molecule in vacuum, in its lowest form found. Molecules are chosen to fill series, and some have never been made.", "series": ["The ions of M(NH2)2, in the gas", "The ions of SX2, in the gas"], "method": {"structure": "The lowest form found of the neutral, a singlet, from starts that the learned potential OrbMol-v2 proposed. It was relaxed in ωB97X-D3(BJ), in PySCF.", "cross_section": "The binary-encounter-Bethe (BEB) model of Kim and Rudd (Phys. Rev. A 50, 3954), a formula with no fitted constant, on the binding and kinetic energies of Hartree–Fock orbitals from PySCF 2.15.1. Those are in def2-TZVP. The level with the largest share (96%) of the orbital that ωB97X-D3(BJ)'s ion lacks is moved to ωB97M-V's vertical ionisation energy, as is any that lies above that, and the others keep Hartree–Fock's energies, which are often too deep. The rates depend strongly on those levels, so they're rougher than the peak. It's the total over all the ions that a collision gives, but leaves out excitation followed by autoionisation. Orbitals of like energies are listed together. Atoms beyond Ne have that basis uncontracted, and SBKJC core potentials, after Huo and Kim (Chem. Phys. Lett. 319, 576). Ionisation from those cores is left out.", "on_G₀W₀'s_levels": "The same sum, on ωB97X-D3(BJ)'s orbitals in that basis, with their binding energies from PySCF's G₀W₀ (density-fitted, by analytic continuation), and with no level moved. Each estimates a band of the photoelectron spectrum, without spin–orbit coupling, though beyond about 20 eV a real band often breaks up into satellites. Levels that DFT puts deeper than 40 eV only keep DFT's energies, and are marked so. A level's make-up is Löwdin's, in the free atoms' orbitals.", "dipole_and_polarisability": "ωB97M-V without its VV10 term, in PySCF, with all electrons in x2c-TZVPPall and diffuse functions. The polarisability is the electronic part alone, from the dipole in small static fields."}, "checks_against_measurements": ["On 13 measured peak cross sections of main-group molecules (etchants, CO2 and halides of Si, Ga, Ge and Sn), BEB on Hartree–Fock's levels is off by a mean of 1.54 Å² (20.6%), and it misses the limits that were set beforehand (20% in values, 50% in their differences, and 85% of those with the right sign). Its mean signed error is -9.8%, and its largest is 3.71 Å². Its differences between related molecules are 38% off, and 10 of the 11 that are clearly not zero have the right sign. On those 13, BEB on G₀W₀'s levels is off by 22.7%, and misses the limits too. On 7 more (alcohols, oxides of nitrogen and C2H2), which are too few to judge, the two are off by 12.5% and 20.6%, or 16.1% and 19.5% with a rough value for SiMe4.", "The rates, and the cross sections away from the peak, aren't checked.", "On 240 measured photoelectron bands up to 20 eV, of 50 small closed-shell molecules with no metal (matched in order), G₀W₀ is off by a mean of 0.24 eV (1.6%) and at most 1.0 eV, which passes the limit of 3% that was set beforehand. On 58 measured first bands of closed shells, many with heavy atoms, G₀W₀ is off by a mean of 0.15 eV (1.3%) and at most 0.5 eV, which passes the limit of 3% that was set beforehand. Radicals' aren't checked.", "On 16 measured polarisabilities (of hydrides, halides, three metallocenes and OsO4), ωB97M-V is off by a mean of 0.31 Å³ (3.6%), which passes the limit of 6% that was set beforehand, as do its trends. It had no case like this one, so this counts as unchecked."], "vertical_ionisation_energy_eV": {"ωB97M-V": 9.14, "PBE0-D3(BJ)": 9.02, "r²SCAN-D4": 8.93, "B2GP-PLYP-D3(BJ)": 9.09, "CCSD(T)": 9.2}, "Hartree–Fock_orbitals_[binding_eV,kinetic_eV,electrons]": [[9.5, 22.9, 2, "moved to the ionisation energy"], [11.0, 45.7, 2], [11.8, 39.3, 2], [14.3, 30.3, 2], [17.7, 36.1, 2], [18.2, 36.5, 2], [18.9, 33.0, 2], [23.8, 28.2, 2], [31.3, 50.4, 2], [33.3, 39.4, 2], [423.6, 601.9, 4]], "BEB_cross_section_Å²": {"10 eV": 0.17, "12 eV": 0.672, "15 eV": 1.72, "20 eV": 3.42, "30 eV": 6.0, "50 eV": 8.16, "70 eV": 8.61, "100 eV": 8.36, "200 eV": 6.61, "500 eV": 3.87, "1000 eV": 2.34}, "its_peak": {"eV": 73, "Å²": 8.62}, "BEB_rate_coefficient_for_Maxwellian_electrons_m³_per_s": {"kT = 2 eV": {"value": 3.3e-16, "with_the_methods'_highest_and_lowest_ionisation_energies": [3.2e-16, 3.7e-16]}, "kT = 3 eV": {"value": 2.3e-15, "with_the_methods'_highest_and_lowest_ionisation_energies": [2.3e-15, 2.5e-15]}, "kT = 5 eV": {"value": 1.3e-14, "with_the_methods'_highest_and_lowest_ionisation_energies": [1.3e-14, 1.4e-14]}, "kT = 10 eV": {"value": 6.3e-14, "with_the_methods'_highest_and_lowest_ionisation_energies": [6.3e-14, 6.5e-14]}}, "on_G₀W₀'s_levels": {"G₀W₀_levels_[binding_eV,kinetic_eV,electrons,make-up]": [[9.2, 23.2, 2, "90% S 3p"], [10.0, 46.6, 2, "98% N 2p"], [11.0, 42.0, 2, "61% N 2p"], [13.3, 29.1, 2, "46% N 2p, 42% S 3p"], [16.6, 36.6, 2, "63% N 2p, 24% S 3p"], [17.1, 37.3, 2, "66% N 2p, 31% H 1s"], [17.7, 33.5, 2, "63% N 2p, 27% H 1s"], [21.2, 29.8, 2, "38% S 3s, 37% N 2p"], [27.3, 51.4, 2, "62% N 2s, 25% H 1s"], [28.8, 38.9, 2, "50% N 2s, 22% S 3s"], [392.3, 601.4, 4, "100% N 1s", "DFT's"]], "BEB_cross_section_Å²": {"10 eV": 0.159, "12 eV": 0.859, "15 eV": 2.06, "20 eV": 4.0, "30 eV": 6.85, "50 eV": 9.14, "70 eV": 9.56, "100 eV": 9.22, "200 eV": 7.24, "500 eV": 4.21, "1000 eV": 2.54}, "its_peak": {"eV": 71, "Å²": 9.56}, "BEB_rate_coefficient_for_Maxwellian_electrons_m³_per_s": {"kT = 2 eV": 4e-16, "kT = 3 eV": 2.8e-15, "kT = 5 eV": 1.6e-14, "kT = 10 eV": 7.2e-14}, "agreement": "Its first level, at 9.19 eV, is 1% above ωB97M-V's vertical ionisation energy. Its peak is 11% above that on Hartree–Fock's levels, and its rate at kT = 3 eV is 19% above theirs."}, "in_ωB97M-V": {"dipole_moment_D": 3.02, "mean_polarisability_Å³": 6.32}, "atoms_in_ωB97X-D3(BJ)_Å": "S 0.000 0.000 0.000; N -1.593 0.380 0.351; H -1.810 1.362 0.442; H -2.046 -0.190 1.050; N 0.980 0.366 1.308; H 0.859 -0.204 2.132; H 1.098 1.346 1.520", "run_times": ["ωB97X-D3(BJ) relaxations of a neutral species, with its vibrations, and its single points in four functionals and with spin–orbit coupling, and its ions at that structure, its Hartree–Fock orbitals and its dipole in small fields, in PySCF (7 atoms): 199 s on 4 vCPUs (AMD EPYC).", "ωB97X-D3(BJ) single points of a neutral and its cation, with the neutral's Hartree–Fock orbitals and G0W0 levels, in PySCF (7 atoms): 20 s on 4 vCPUs (AMD EPYC)."]}